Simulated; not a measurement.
{"film": "amorphous InGaZnO₄", "defect": "an oxygen vacancy", "method": "Plane-wave PAW DFT in VASP 6.6.1, with the potentials In_d, Ga_d_GW, Zn, O and H, at 450 eV, in a periodic amorphous cell of about 72 metal atoms, made self-consistent at the one k-point (¼, ¼, ¼). Each run begins with a rough one in PBEsol, which in a charged cell gives a BRMIX warning, as it starts from neutral atoms. Every run is a single point at a structure that r²SCAN relaxed in our DFT code, in a cell that a learned potential had quenched. A defect's structure is a minimum from a search about one site. It needn't be the lowest there, nor its charge the stable one. The cell has one defect for about 100 O, and a uniform background cancels any charge. Its O are matched to the perfect film's by the least movement, which also names any vacant site, and a distance from the defect is from the nearest of that site and its H. The O K edge is the absorption of X-rays by one O's 1s electron, in the dipole approximation, as the mean of three polarisations. The cell is made self-consistent, without spin, with a whole 1s electron or half of one taken from that O and from the cell, in the meta-GGA r²SCAN or LAK. With that density held, the empty levels are found at four special k-points. A line's energy is its level, plus the cost in total energy of the whole hole in the same functional, plus one constant for each method, which puts crystalline ZnO's highest peak at 537.6 eV, the median of seven published spectra, which span 1.1 eV. Lines are Gaussians, 1 eV wide at half height, and there are no vibrations or excitations of a second electron. Everything is for 528 to 548 eV. The edge is where the cross-section first reaches 0.25 Mb, the mean energy is weighted by it, and a peak is a maximum that stands out by 3% of the highest. An initial-state shift is the depth of r²SCAN's 1s level with no hole, less the mean in the perfect cell. For that, the levels of the half of the atoms that lie furthest from the defect are aligned with the perfect cell's. The O is the hydroxyl's, or at a vacancy the one within 4 Å whose level the vacancy changes most, up or down. It's compared with the O at the same site of the perfect film. A film's spectrum would be the mean over all its O. The initial-state shifts aren't corrected for the charged defect's periodic images or background. In, Ga and Zn count as bonded to O within 2.65, 2.35 and 2.5 Å, and to H within 2.45, 2.2 and 2.25, and H to O within 1.3.", "film's_making": "The film is modelled by 8 cubic, periodic and stoichiometric cells of 168 atoms, with no surface and no hydrogen of their own. A learned potential cooled each from a melt, at 10 K/ps from 1,900 to 700 K, at no pressure. r²SCAN relaxed the cells to zero pressure, though a cube keeps a shear stress of about 1 GPa, and aged them: it put a vacancy (neutral, and +2) or a proton at each O, or a hydride beside each metal atom, relaxed, undid that and relaxed again, and kept any form that was over 0.04 eV lower with no O–O or metal–metal bond. A wider search can still find lower ones. A sputtered or ALD film isn't made so, and its structure may differ.", "known_errors": "At three sites in r²SCAN with a whole hole, a 3×3×3 mesh in place of the four k-points changed the cross-section by 1% on average, and moved the edge and peaks by at most 0.1 eV, though a faint peak can come or go. No larger cell was tried, and no second code has repeated a spectrum.", "lab_check": "Six measured peaks of crystalline β-Ga₂O₃, In₂O₃ and Mg(OH)₂ were compared with our nearest ones. On the scale that we had fixed beforehand, from the highest peaks of ZnO and MgO, r²SCAN's with a whole hole were 1.0 eV off on average, or 30% of the peaks' spacing, which misses our bar of 15%. That matched different peaks of MgO, so after seeing the spectra we set the scale here on ZnO alone. On it the miss is 0.5 eV (15%) with a whole hole in either functional, which is no fresh test. Half a hole does as well on the oxides, but gives no separate first peak in the hydroxide. The heights weren't checked, and we found no measured spectrum of a film like these or of a defect.", "series": "O K edges: oxygen vacancies in amorphous InGaZnO₄", "cell": {"name": "cell 8, site 111", "atoms_with_no_defect": "In24 Ga24 Zn24 O96", "side_Å": 12.92, "film's_density_g/cm³": 5.84}, "charge": "+2", "metals_about_the_vacant_site_in_the_perfect_film": "In2Zn2", "atoms_within_4_Å_of_the_defect_or_described_below,_by_their_numbers_in_this_cell,_xyz_in_Å": "the vacant site: 0.00 0.00 0.00; O 157: -0.62 -1.90 0.66; Zn 51: 2.08 -0.68 -0.10; In 5: 0.15 2.34 0.35; In 19: -1.99 -0.45 1.31; O 79: -1.56 1.60 1.39; O 110: -1.30 2.04 -1.27; Ga 32: 0.41 -2.02 2.20; O 135: 2.12 -1.45 1.68; O 78: -0.42 -0.57 2.99; O 158: 3.04 0.92 -0.28; O 130: 2.27 -1.57 -1.75; O 115: -0.16 -0.26 -3.34; O 151: 1.45 2.17 2.12; Zn 55: 0.99 0.71 3.24; Zn 64: -1.36 -3.19 -0.59; In 12: -0.02 2.03 -2.97; Zn 48: 1.80 -0.34 -3.19; O 82: -3.65 -0.91 0.19; O 91: 1.36 3.40 -0.89; O 152: 2.12 1.59 -2.97", "about_this_form": ["The film doesn't go back once this defect is undone, so its changes include a lasting rearrangement."], "O": "atom 79", "is": "the most changed O within 4 Å", "neighbours_(and_how_many_O_each_metal_has)": "In at 2.09 Å (5 O), In at 2.10 Å (5 O), In at 2.14 Å (5 O)", "from_the_defect_Å": 2.63, "in_the_perfect_film": "In at 2.07 Å (5 O), In at 2.14 Å (6 O), In at 2.17 Å (6 O)", "moved_from_there_Å": 0.24, "initial-state_shift_in_r²SCAN_eV": 0.34, "of_which_the_change_from_the_perfect_film_eV": 0.58, "absorption_in_the_perfect_film": {"cross-section_in_Mb_at_every_0.5_eV_from_528_eV": {"r²SCAN, whole hole": "0.00 0.00 0.00 0.00 0.03 0.09 0.19 0.36 0.64 0.93 1.03 0.91 0.70 0.58 0.56 0.58 0.56 0.57 0.68 0.79 0.79 0.74 0.68 0.57 0.49 0.46 0.45 0.44 0.40 0.33 0.29 0.30 0.31 0.31 0.32 0.32 0.32 0.35 0.36 0.35 0.38", "r²SCAN, half a hole": "0.00 0.00 0.00 0.02 0.06 0.14 0.25 0.41 0.67 0.91 1.04 1.01 0.85 0.72 0.69 0.67 0.63 0.69 0.81 0.92 0.94 0.93 0.85 0.73 0.64 0.59 0.59 0.59 0.49 0.38 0.36 0.37 0.37 0.38 0.37 0.36 0.38 0.39 0.38 0.41 0.41", "LAK, whole hole": "0.00 0.00 0.00 0.00 0.03 0.10 0.19 0.36 0.62 0.89 1.00 0.90 0.71 0.60 0.58 0.58 0.55 0.55 0.64 0.75 0.76 0.71 0.65 0.54 0.47 0.44 0.43 0.43 0.40 0.33 0.29 0.29 0.31 0.31 0.31 0.31 0.32 0.36 0.36 0.36 0.38"}, "peaks_in_eV_(and_Mb)": {"r²SCAN, whole hole": "532.9 (1.04), 537.7 (0.80)", "r²SCAN, half a hole": "533.2 (1.05), 538.1 (0.94)", "LAK, whole hole": "533.0 (1.00), 537.7 (0.77)"}, "edge_eV": {"r²SCAN, whole hole": 531.22, "r²SCAN, half a hole": 531.01, "LAK, whole hole": 531.22}, "mean_energy_eV": {"r²SCAN, whole hole": 538.1, "r²SCAN, half a hole": 538.2, "LAK, whole hole": 538.11}}, "absorption_with_the_defect": {"cross-section_in_Mb_at_every_0.5_eV_from_528_eV": {"r²SCAN, whole hole": "0.00 0.00 0.00 0.00 0.04 0.14 0.25 0.57 0.94 0.96 0.88 0.74 0.63 0.56 0.53 0.53 0.58 0.60 0.58 0.57 0.59 0.61 0.57 0.53 0.50 0.46 0.43 0.41 0.42 0.41 0.37 0.31 0.30 0.32 0.35 0.40 0.46 0.48 0.49 0.46 0.46", "r²SCAN, half a hole": "0.00 0.00 0.00 0.02 0.10 0.22 0.35 0.62 0.87 0.96 0.98 0.92 0.80 0.68 0.65 0.71 0.72 0.71 0.68 0.67 0.72 0.72 0.69 0.67 0.61 0.56 0.53 0.52 0.51 0.47 0.39 0.34 0.35 0.37 0.42 0.48 0.50 0.54 0.52 0.51 0.52", "LAK, whole hole": "0.00 0.00 0.00 0.01 0.07 0.16 0.27 0.62 0.89 0.88 0.83 0.72 0.62 0.56 0.53 0.53 0.57 0.58 0.56 0.54 0.57 0.60 0.55 0.50 0.48 0.45 0.42 0.40 0.40 0.40 0.36 0.31 0.30 0.32 0.35 0.40 0.46 0.48 0.50 0.46 0.45"}, "peaks_in_eV_(and_Mb)": {"r²SCAN, whole hole": "532.2 (0.98), 536.4 (0.60), 538.5 (0.61), 546.9 (0.49)", "r²SCAN, half a hole": "532.8 (0.98), 535.8 (0.72), 538.2 (0.73)", "LAK, whole hole": "532.1 (0.90), 536.3 (0.58), 538.4 (0.60), 546.9 (0.50)"}, "edge_eV": {"r²SCAN, whole hole": 531.01, "r²SCAN, half a hole": 530.65, "LAK, whole hole": 530.95}, "mean_energy_eV": {"r²SCAN, whole hole": 538.34, "r²SCAN, half a hole": 538.3, "LAK, whole hole": 538.34}}, "change_from_the_perfect_film_eV": {"edge": {"r²SCAN, whole hole": -0.21, "r²SCAN, half a hole": -0.37, "LAK, whole hole": -0.27}, "mean energy": {"r²SCAN, whole hole": 0.24, "r²SCAN, half a hole": 0.11, "LAK, whole hole": 0.22}}, "run_times": ["r²SCAN ground state, with core levels and field gradients, in VASP, 2 runs (167 to 168 atoms): 492 to 968 s each on 16 vCPUs (AMD EPYC, Intel Xeon).", "r²SCAN single point with a core hole, and its absorption at that density, in VASP, 2 runs (167 to 168 atoms): 1,401 to 1,826 s each on 16 vCPUs (Intel Xeon).", "r²SCAN single point with half a core hole, and its absorption at that density, in VASP, 2 runs (167 to 168 atoms): 1,432 to 2,833 s each on 16 vCPUs (AMD EPYC, Intel Xeon).", "LAK single point with a core hole, and its absorption at that density, in VASP, 2 runs (167 to 168 atoms): 1,463 to 2,541 s each on 16 vCPUs (AMD EPYC).", "LAK ground state, with core levels and field gradients, in VASP, 2 runs (167 to 168 atoms): 643 to 1,145 s each on 16 vCPUs (AMD EPYC, Intel Xeon)."]}